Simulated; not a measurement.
{"formula": "C10H8N6Se2Zn", "space_group": "C2/c", "property": "Bader charges", "method": {"name": "r²SCAN+rVV10, with Bader's analysis of the density", "program": "our DFT code", "known_error": "In our tests on over 100 crystals, our DFT code's and VASP's mean charges of an element differed by 0.01 e in the median, and by about 0.3 e at most, in perchlorates, where our DFT code's match a calculation with all the electrons."}, "notes": ["Sites are numbered by element in the order of the structure's list, and are given only where an element's atoms differ by 0.05 e or more.", "A Bader charge is not an oxidation state: in a salt it's usually smaller, and in an alloy it also counts how the atoms share the space.", "Our own script averages the atoms' charges, and gives any maximum of the density on a bond between two like atoms of a non-metal or metalloid to those atoms.", "The remaining notes are on the crystal's structure and ground state.", "In a crystal of molecules, the gap in r²SCAN+rVV10 was typically 35 to 45% narrower than by G₀W₀ in our tests."], "caution": "The crystal's structure or ground state is in some doubt; see the notes after the results.", "values": {"mean_charges_e": {"Zn": 1.32, "C": 0.37, "N": -0.99, "H": 0.12, "Se": 0.01}, "charges_of_unlike_sites_e": {"C1": 0.54, "C2": 0.74, "C3": 0.01, "C4": -0.02, "C5": 0.56, "N1": -1.48, "N2": -0.81, "N3": -0.69}, "mean_basin_volumes_Å3": {"Zn": 11.6, "C": 10.8, "N": 16.3, "H": 6.5, "Se": 38.2}}, "structure": {"cell": {"a": 13.869, "b": 5.944, "c": 17.21, "beta": 99.03}, "sites": [["Zn", "4e", 0, 0.2049, 0.25], ["C", "8f", 0.0652, 0.4985, 0.8856], ["C", "8f", 0.1, 0.0553, 0.63], ["C", "8f", 0.1113, 0.3114, 0.9232], ["C", "8f", 0.1772, 0.1997, 0.8853], ["C", "8f", 0.194, 0.2841, 0.8129], ["N", "8f", 0.0674, 0.0408, 0.1795], ["N", "8f", 0.0844, 0.4316, 0.3163], ["N", "8f", 0.1489, 0.4637, 0.7791], ["H", "8f", 0.0109, 0.4052, 0.41], ["H", "8f", 0.094, 0.2549, 0.9792], ["H", "8f", 0.2155, 0.0506, 0.9099], ["H", "8f", 0.2458, 0.2043, 0.7804], ["Se", "8f", 0.1489, 0.1996, 0.5557]], "relaxed_in": "r²SCAN+rVV10", "starting_structure": "a measured one from the Crystallography Open Database"}, "ground_state": {"method": "r²SCAN+rVV10", "program": "our DFT code", "energy_above_hull_meV_per_atom": 334, "magnetic_order": "none"}, "notes_on_the_results": {"notes": ["The remaining notes are on the crystal's structure and ground state.", "Its volume ends 7% smaller and its cell's a ends 8% shorter than in the measured structure from which it began. The calculation leaves out thermal and zero-point expansion."]}, "run_times": {"this_property": ["Our DFT code, r²SCAN+rVV10 single point with Bader charges (54 atoms, 60 k-points): 67 s on 16 vCPUs (Intel Xeon)."]}}